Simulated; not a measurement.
{"formula": "La2C2Se", "space_group": "C2/c", "property": "Bader charges", "method": {"name": "r²SCAN, with Bader's analysis of the density", "program": "our DFT code", "known_error": "In our tests on over 100 crystals, our DFT code's and VASP's mean charges of an element differed by 0.01 e in the median, and by about 0.3 e at most, in perchlorates, where our DFT code's match a calculation with all the electrons."}, "notes": ["A Bader charge is not an oxidation state: in a salt it's usually smaller, and in an alloy it also counts how the atoms share the space.", "Our own script averages the atoms' charges, and gives any maximum of the density on a bond between two like atoms of a non-metal or metalloid to those atoms.", "Electrons between the atoms, as in an electride, count as an atom's unless the density has a maximum there."], "values": {"mean_charges_e": {"La": 1.74, "C": -1.04, "Se": -1.4}, "mean_basin_volumes_Å3": {"La": 22.1, "C": 15.5, "Se": 34.5}}, "structure": {"cell": {"a": 14.47, "b": 4.287, "c": 7.23, "beta": 102.14}, "sites": [["La", "8f", 0.1402, 0.2015, 0.1415], ["C", "8f", 0.2283, 0.3672, 0.5297], ["Se", "4e", 0, 0.712, 0.25]], "relaxed_in": "r²SCAN", "starting_structure": "a calculated one from the Alexandria database"}, "ground_state": {"method": "r²SCAN", "program": "our DFT code", "energy_above_hull_meV_per_atom": 0, "magnetic_order": "none"}, "run_times": {"this_property": ["Our DFT code, r²SCAN single point with Bader charges (10 atoms, 432 k-points): 12 s on 16 vCPUs (AMD EPYC)."]}}